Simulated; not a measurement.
{"formula": "C19H24N4O2", "space_group": "P1", "property": "Bader charges", "method": {"name": "r²SCAN+rVV10, with Bader's analysis of the density", "program": "our DFT code", "known_error": "In our tests on over 100 crystals, our DFT code's and VASP's mean charges of an element differed by 0.01 e in the median, and by about 0.3 e at most, in perchlorates, where our DFT code's match a calculation with all the electrons."}, "notes": ["Sites are numbered by element in the order of the structure's list, and are given only where an element's atoms differ by 0.05 e or more.", "A Bader charge is not an oxidation state: in a salt it's usually smaller, and in an alloy it also counts how the atoms share the space.", "Our own script averages the atoms' charges, and gives any maximum of the density on a bond between two like atoms of a non-metal or metalloid to those atoms.", "The remaining notes are on the crystal's structure and ground state.", "In a crystal of molecules, the gap in r²SCAN+rVV10 was typically 35 to 45% narrower than by G₀W₀ in our tests."], "caution": "The crystal's structure or ground state is in some doubt; see the notes after the results.", "structure": {"cell": {"a": 4.592, "b": 9.151, "c": 10.539, "alpha": 76.66, "beta": 84.83, "gamma": 77.16}, "sites": [["C", "1a", 0, 0, 0], ["C", "1a", 0.0308, 0.3341, 0.5514], ["C", "1a", 0.0736, 0.2119, 0.4735], ["C", "1a", 0.1433, 0.8367, 0.8465], ["C", "1a", 0.1465, 0.9803, 0.3319], ["C", "1a", 0.1813, 0.0971, 0.9319], ["C", "1a", 0.2545, 0.2175, 0.3593], ["C", "1a", 0.2892, 0.1031, 0.2889], ["C", "1a", 0.3267, 0.9335, 0.7782], ["C", "1a", 0.3459, 0.0637, 0.8208], ["C", "1a", 0.695, 0.3855, 0.063], ["C", "1a", 0.734, 0.4759, 0.8245], ["C", "1a", 0.7067, 0.5872, 0.5896], ["C", "1a", 0.7684, 0.6252, 0.2654], ["C", "1a", 0.7871, 0.7636, 0.0353], ["C", "1a", 0.8068, 0.4803, 0.4933], ["C", "1a", 0.9276, 0.0896, 0.5143], ["C", "1a", 0.964, 0.9745, 0.4449], ["C", "1a", 0.9791, 0.8691, 0.958], ["H", "1a", 0.1468, 0.677, 0.1662], ["H", "1a", 0.1485, 0.5693, 0.367], ["H", "1a", 0.1263, 0.735, 0.8136], ["H", "1a", 0.1797, 0.8893, 0.2787], ["H", "1a", 0.2444, 0.3645, 0.5611], ["H", "1a", 0.1949, 0.1992, 0.9645], ["H", "1a", 0.3534, 0.4347, 0.925], ["H", "1a", 0.3744, 0.3101, 0.3268], ["H", "1a", 0.36, 0.5133, 0.7218], ["H", "1a", 0.4322, 0.108, 0.201], ["H", "1a", 0.4538, 0.907, 0.6915], ["H", "1a", 0.5393, 0.4408, 0.1305], ["H", "1a", 0.4893, 0.1396, 0.7691], ["H", "1a", 0.5418, 0.6862, 0.5417], ["H", "1a", 0.565, 0.829, 0.0562], ["H", "1a", 0.6098, 0.4469, 0.4671], ["H", "1a", 0.7409, 0.2613, 0.1009], ["H", "1a", 0.7577, 0.6823, 0.9784], ["H", "1a", 0.9034, 0.4247, 0.0593], ["H", "1a", 0.787, 0.0836, 0.603], ["H", "1a", 0.8989, 0.6297, 0.6092], ["H", "1a", 0.8477, 0.8807, 0.478], ["H", "1a", 0.8738, 0.0244, 0.0875], ["H", "1a", 0.9507, 0.2893, 0.6504], ["O", "1a", 0.4963, 0.6259, 0.2648], ["O", "1a", 1.0019, 0.4836, 0.8246], ["N", "1a", 0.5744, 0.4283, 0.9345], ["N", "1a", 0.581, 0.516, 0.7125], ["N", "1a", 0.9247, 0.6843, 0.1583], ["N", "1a", 0.9287, 0.5638, 0.3744]], "relaxed_in": "r²SCAN+rVV10", "starting_structure": "a measured one from the Crystallography Open Database"}, "values": {"mean_charges_e": {"C": 0.27, "H": 0.11, "O": -1.3, "N": -1.3}, "charges_of_unlike_sites_e": {"C1": -0.05, "C2": 0.02, "C3": -0.02, "C4": -0.05, "C5": -0.05, "C6": -0.04, "C7": -0.04, "C8": -0.04, "C9": -0.04, "C10": -0.04, "C11": 0.36, "C12": 1.99, "C13": 0.4, "C14": 2.0, "C15": 0.39, "C16": 0.43, "C17": -0.04, "C18": -0.04, "C19": -0.02, "H1": 0.49, "H2": 0.47, "H3": 0.06, "H4": 0.06, "H5": 0.0, "H6": 0.05, "H7": 0.48, "H8": 0.04, "H9": 0.48, "H10": 0.03, "H11": 0.04, "H12": 0.06, "H13": 0.04, "H14": 0.03, "H15": 0.06, "H16": 0.03, "H17": 0.02, "H18": 0.03, "H19": 0.05, "H20": 0.03, "H21": 0.04, "H22": 0.04, "H23": 0.04, "H24": 0.04}, "mean_basin_volumes_Å3": {"C": 9.7, "H": 6.1, "O": 16.1, "N": 14.1}}, "ground_state": {"method": "r²SCAN+rVV10", "program": "our DFT code", "energy_above_hull_meV_per_atom": 125, "magnetic_order": "none"}, "notes_on_the_results": {"notes": ["The remaining notes are on the crystal's structure and ground state.", "The crystal's relaxation moved far from the starting structure.", "Its volume ends 8% smaller than in the measured structure from which it began. The calculation leaves out thermal and zero-point expansion."]}, "run_times": {"this_property": ["Our DFT code, r²SCAN+rVV10 single point with Bader charges (49 atoms, 96 k-points): 38 s on 16 vCPUs (AMD EPYC)."]}}